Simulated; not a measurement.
{"material": "amorphous Ga₀.₉La₀.₁O₁.₅ on GaN", "family": "amorphous insulators on GaN and silicon carbide", "design": {"channel": "GaN", "host": "Ga", "guest": "La", "share": 0.1, "nitrogen": 0}, "what": "one periodic stack of amorphous Ga₀.₉La₀.₁O₁.₅ and GaN(0001), with two interfaces", "formula": "Ga165La5H18N120O84", "method": "Quenched from the melt with the learned potential PET-MAD, and partly relaxed in r²SCAN with the channel's inner planes held. The barriers use this stack's line-up, HSE06 edges for the channel, and dielectric-dependent PBE0 edges for the vibrating glass. The channel is two mirrored halves, whose backs are capped with hydrogen and face each other across a gap.", "check_against_measurements": {"summary": "Barriers for holes were compared with 18 photoemission values from three groups, mostly of simple oxides on GaN. A change of insulator within one group's values was 0.63 eV off, against 1.03 eV for predicting no change, but among the metal oxides alone it was hardly better than predicting no change. Barriers for electrons failed the same check (1.6 eV off, no better than no change), and oxynitrides, the interface's own dipole and the other properties are unchecked.", "properties": {"barrier for holes": {"bar": "missed, with an error in a change of 0.63 eV, where 0.5 was allowed and predicting no change gives 1.03", "least_change_taken_as_resolved": "0.65 eV"}}, "failed": {"barrier for electrons": "an error in a change of 1.63 eV, against a bar of 0.50 and 1.60 for predicting no change"}}, "known_limit": "Against 12 measured cases on GaN and SiC, ten of this method's conduction edges were within about 0.8 eV, as often high as low. MgO's was about 3 eV too low, and that of an oxide of Al and Ti 1.5 eV too high. So a change in the barrier for electrons between insulators was no better than predicting none.", "caveats": ["By our own rule, a cell is partly crystallised if its cations' strongest Bragg peak is over half a perfect crystal's. Glassy ones have 0.15 to 0.4 of it, and some lie between.", "The hybrid's gaps of these glasses can miss those of real films by about 2 eV either way. Silica's is 9.9 eV against a measured 8.9 (Afanas'ev and Stesmans, 2000), and MgO's barriers on GaN are 2.3 eV for holes and 0.1 for electrons, against a measured 1.2 and 2.8 (Supardan and colleagues, 2019)."], "against_photoemission": "This very pair wasn't compared. In the check's Ga₂O₃ on GaN, the insulator's conduction edge over the channel's valence edge is 0.38 eV below one group's measured value, and the barrier for holes is within 0.1 eV of one group's measured value. This design may miss by another amount.", "quench_ps": 14.1, "partly_crystallised": false, "strongest_bragg_peak_of_the_cations": 0.232, "barriers_ev": {"electrons": 0.678, "holes": 1.09}, "r2scan_gap_at_one_k_point_ev": 2.369, "largest_force_left_ev_angstrom": 0.119, "structure_from_learned_potential": {"lattice_angstrom": [[9.567, 5.524, 0.0], [-9.567, 5.524, 0.0], [0.0, 0.0, 46.253]], "sites_fractional": [["Ga", 0.9983, 0.4936, 0.6066], ["Ga", 0.1661, 0.8282, 0.607], ["Ga", 0.9963, 0.9895, 0.6078], ["Ga", 0.168, 0.333, 0.6048], ["Ga", 0.3334, 0.664, 0.603], ["Ga", 0.3277, 0.1623, 0.6073], ["Ga", 0.5022, 0.4984, 0.6083], ["Ga", 0.664, 0.8348, 0.6099], ["Ga", 0.4971, 0.9973, 0.6044], ["Ga", 0.6641, 0.3288, 0.6057], ["Ga", 0.8384, 0.665, 0.6072], ["Ga", 0.8375, 0.1632, 0.6053], ["N", 0.1632, 0.6607, 0.5923], ["N", 0.3287, 0.9976, 0.5922], ["N", 0.1608, 0.1617, 0.5934], ["N", 0.3375, 0.4975, 0.5922], ["N", 0.5006, 0.8318, 0.5918], ["N", 0.4961, 0.3301, 0.5934], ["N", 0.6691, 0.6674, 0.5956], ["N", 0.8325, 0.9932, 0.5931], ["N", 0.6688, 0.1635, 0.5929], ["N", 0.8321, 0.4962, 0.5926], ["N", 0.0014, 0.8285, 0.5924], ["N", 0.0006, 0.3305, 0.5917], ["Ga", 0.1656, 0.6661, 0.5502], ["Ga", 0.3321, 0.9997, 0.5504], ["Ga", 0.1656, 0.1652, 0.5508], ["Ga", 0.3345, 0.4994, 0.5501], ["Ga", 0.5013, 0.8336, 0.5501], ["Ga", 0.4991, 0.3331, 0.5509], ["Ga", 0.6671, 0.6673, 0.5519], ["Ga", 0.8331, 0.9983, 0.5509], ["Ga", 0.6672, 0.1665, 0.5504], ["Ga", 0.8334, 0.5, 0.5506], ["Ga", 0.0004, 0.8327, 0.5506], ["Ga", 0.0001, 0.3333, 0.55], ["N", 0.0, 0.5, 0.5366], ["N", 0.1667, 0.8333, 0.5366], ["N", 0.0, 0.0, 0.5366], ["N", 0.1667, 0.3333, 0.5366], ["N", 0.3333, 0.6667, 0.5366], ["N", 0.3333, 0.1667, 0.5366], ["N", 0.5, 0.5, 0.5366], ["N", 0.6667, 0.8333, 0.5366], ["N", 0.5, 0.0, 0.5366], ["N", 0.6667, 0.3333, 0.5366], ["N", 0.8333, 0.6667, 0.5366], ["N", 0.8333, 0.1667, 0.5366], ["Ga", 0.0, 0.5, 0.4943], ["Ga", 0.1667, 0.8333, 0.4943], ["Ga", 0.0, 0.0, 0.4943], ["Ga", 0.1667, 0.3333, 0.4943], ["Ga", 0.3333, 0.6667, 0.4943], ["Ga", 0.3333, 0.1667, 0.4943], ["Ga", 0.5, 0.5, 0.4943], ["Ga", 0.6667, 0.8333, 0.4943], ["Ga", 0.5, 0.0, 0.4943], ["Ga", 0.6667, 0.3333, 0.4943], ["Ga", 0.8333, 0.6667, 0.4943], ["Ga", 0.8333, 0.1667, 0.4943], ["N", 0.1667, 0.6667, 0.4805], ["N", 0.3333, 1.0, 0.4805], ["N", 0.1667, 0.1667, 0.4805], ["N", 0.3333, 0.5, 0.4805], ["N", 0.5, 0.8333, 0.4805], ["N", 0.5, 0.3333, 0.4805], ["N", 0.6667, 0.6667, 0.4805], ["N", 0.8333, 1.0, 0.4805], ["N", 0.6667, 0.1667, 0.4805], ["N", 0.8333, 0.5, 0.4805], ["N", 0.0, 0.8333, 0.4805], ["N", 1.0, 0.3333, 0.4805], ["Ga", 0.1667, 0.6667, 0.4382], ["Ga", 0.3333, 1.0, 0.4382], ["Ga", 0.1667, 0.1667, 0.4382], ["Ga", 0.3333, 0.5, 0.4382], ["Ga", 0.5, 0.8333, 0.4382], ["Ga", 0.5, 0.3333, 0.4382], ["Ga", 0.6667, 0.6667, 0.4382], ["Ga", 0.8333, 1.0, 0.4382], ["Ga", 0.6667, 0.1667, 0.4382], ["Ga", 0.8333, 0.5, 0.4382], ["Ga", 0.0, 0.8333, 0.4382], ["Ga", 1.0, 0.3333, 0.4382], ["N", 0.0, 0.5, 0.4243], ["N", 0.1667, 0.8333, 0.4243], ["N", 0.0, 0.0, 0.4243], ["N", 0.1667, 0.3333, 0.4243], ["N", 0.3333, 0.6667, 0.4243], ["N", 0.3333, 0.1667, 0.4243], ["N", 0.5, 0.5, 0.4243], ["N", 0.6667, 0.8333, 0.4243], ["N", 0.5, 0.0, 0.4243], ["N", 0.6667, 0.3333, 0.4243], ["N", 0.8333, 0.6667, 0.4243], ["N", 0.8333, 0.1667, 0.4243], ["Ga", 0.0, 0.5, 0.382], ["Ga", 0.1667, 0.8333, 0.382], ["Ga", 0.0, 0.0, 0.382], ["Ga", 0.1667, 0.3333, 0.382], ["Ga", 0.3333, 0.6667, 0.382], ["Ga", 0.3333, 0.1667, 0.382], ["Ga", 0.5, 0.5, 0.382], ["Ga", 0.6667, 0.8333, 0.382], ["Ga", 0.5, 0.0, 0.382], ["Ga", 0.6667, 0.3333, 0.382], ["Ga", 0.8333, 0.6667, 0.382], ["Ga", 0.8333, 0.1667, 0.382], ["N", 0.1667, 0.6667, 0.3682], ["N", 0.3333, 1.0, 0.3682], ["N", 0.1667, 0.1667, 0.3682], ["N", 0.3333, 0.5, 0.3682], ["N", 0.5, 0.8333, 0.3682], ["N", 0.5, 0.3333, 0.3682], ["N", 0.6667, 0.6667, 0.3682], ["N", 0.8333, 1.0, 0.3682], ["N", 0.6667, 0.1667, 0.3682], ["N", 0.8333, 0.5, 0.3682], ["N", 0.0, 0.8333, 0.3682], ["N", 1.0, 0.3333, 0.3682], ["H", 0.3333, 1.0, 0.3461], ["H", 0.1667, 0.1667, 0.3461], ["H", 0.3333, 0.5, 0.3461], ["H", 0.5, 0.8333, 0.3461], ["H", 0.6667, 0.6667, 0.3461], ["H", 0.6667, 0.1667, 0.3461], ["H", 0.8333, 0.5, 0.3461], ["H", 0.0, 0.8333, 0.3461], ["H", 1.0, 0.3333, 0.3461], ["Ga", 0.9987, 0.4973, 0.0006], ["Ga", 0.167, 0.8322, 0.9998], ["Ga", 0.9951, 0.9931, 0.9983], ["Ga", 0.1618, 0.3278, 0.0002], ["Ga", 0.3316, 0.6629, 0.0014], ["Ga", 0.3354, 0.163, 0.9996], ["Ga", 0.4916, 0.4953, 0.0013], ["Ga", 0.6655, 0.8281, 0.0001], ["Ga", 0.501, 0.9978, 0.0004], ["Ga", 0.6661, 0.333, 0.0008], ["Ga", 0.8349, 0.6646, 0.0038], ["Ga", 0.8328, 0.1633, 0.9997], ["N", 0.1656, 0.6647, 0.0136], ["N", 0.3342, 0.9968, 0.0139], ["N", 0.1653, 0.1609, 0.0122], ["N", 0.3267, 0.4958, 0.0149], ["N", 0.4994, 0.8298, 0.0138], ["N", 0.4989, 0.3313, 0.0141], ["N", 0.6623, 0.6609, 0.0142], ["N", 0.8303, 0.9959, 0.0136], ["N", 0.6661, 0.1657, 0.0133], ["N", 0.8325, 0.4955, 0.015], ["N", 0.0031, 0.8336, 0.0146], ["N", 0.9966, 0.3299, 0.0141], ["Ga", 0.1664, 0.6665, 0.0561], ["Ga", 0.3335, 0.9996, 0.056], ["Ga", 0.1663, 0.1657, 0.0553], ["Ga", 0.3322, 0.4992, 0.0567], ["Ga", 0.5002, 0.8329, 0.0562], ["Ga", 0.4999, 0.3329, 0.0563], ["Ga", 0.6656, 0.6659, 0.0565], ["Ga", 0.8333, 0.9996, 0.0558], ["Ga", 0.667, 0.1667, 0.0559], ["Ga", 0.8333, 0.4988, 0.0568], ["Ga", 0.0015, 0.8346, 0.0564], ["Ga", 0.9996, 0.3329, 0.0561], ["N", 0.0, 0.5, 0.07], ["N", 0.1667, 0.8333, 0.07], ["N", 0.0, 0.0, 0.07], ["N", 0.1667, 0.3333, 0.07], ["N", 0.3333, 0.6667, 0.07], ["N", 0.3333, 0.1667, 0.07], ["N", 0.5, 0.5, 0.07], ["N", 0.6667, 0.8333, 0.07], ["N", 0.5, 0.0, 0.07], ["N", 0.6667, 0.3333, 0.07], ["N", 0.8333, 0.6667, 0.07], ["N", 0.8333, 0.1667, 0.07], ["Ga", 0.0, 0.5, 0.1123], ["Ga", 0.1667, 0.8333, 0.1123], ["Ga", 0.0, 0.0, 0.1123], ["Ga", 0.1667, 0.3333, 0.1123], ["Ga", 0.3333, 0.6667, 0.1123], ["Ga", 0.3333, 0.1667, 0.1123], ["Ga", 0.5, 0.5, 0.1123], ["Ga", 0.6667, 0.8333, 0.1123], ["Ga", 0.5, 0.0, 0.1123], ["Ga", 0.6667, 0.3333, 0.1123], ["Ga", 0.8333, 0.6667, 0.1123], ["Ga", 0.8333, 0.1667, 0.1123], ["N", 0.1667, 0.6667, 0.1261], ["N", 0.3333, 1.0, 0.1261], ["N", 0.1667, 0.1667, 0.1261], ["N", 0.3333, 0.5, 0.1261], ["N", 0.5, 0.8333, 0.1261], ["N", 0.5, 0.3333, 0.1261], ["N", 0.6667, 0.6667, 0.1261], ["N", 0.8333, 1.0, 0.1261], ["N", 0.6667, 0.1667, 0.1261], ["N", 0.8333, 0.5, 0.1261], ["N", 0.0, 0.8333, 0.1261], ["N", 1.0, 0.3333, 0.1261], ["Ga", 0.1667, 0.6667, 0.1685], ["Ga", 0.3333, 1.0, 0.1685], ["Ga", 0.1667, 0.1667, 0.1685], ["Ga", 0.3333, 0.5, 0.1685], ["Ga", 0.5, 0.8333, 0.1685], ["Ga", 0.5, 0.3333, 0.1685], ["Ga", 0.6667, 0.6667, 0.1685], ["Ga", 0.8333, 1.0, 0.1685], ["Ga", 0.6667, 0.1667, 0.1685], ["Ga", 0.8333, 0.5, 0.1685], ["Ga", 0.0, 0.8333, 0.1685], ["Ga", 1.0, 0.3333, 0.1685], ["N", 0.0, 0.5, 0.1823], ["N", 0.1667, 0.8333, 0.1823], ["N", 0.0, 0.0, 0.1823], ["N", 0.1667, 0.3333, 0.1823], ["N", 0.3333, 0.6667, 0.1823], ["N", 0.3333, 0.1667, 0.1823], ["N", 0.5, 0.5, 0.1823], ["N", 0.6667, 0.8333, 0.1823], ["N", 0.5, 0.0, 0.1823], ["N", 0.6667, 0.3333, 0.1823], ["N", 0.8333, 0.6667, 0.1823], ["N", 0.8333, 0.1667, 0.1823], ["Ga", 0.0, 0.5, 0.2246], ["Ga", 0.1667, 0.8333, 0.2246], ["Ga", 0.0, 0.0, 0.2246], ["Ga", 0.1667, 0.3333, 0.2246], ["Ga", 0.3333, 0.6667, 0.2246], ["Ga", 0.3333, 0.1667, 0.2246], ["Ga", 0.5, 0.5, 0.2246], ["Ga", 0.6667, 0.8333, 0.2246], ["Ga", 0.5, 0.0, 0.2246], ["Ga", 0.6667, 0.3333, 0.2246], ["Ga", 0.8333, 0.6667, 0.2246], ["Ga", 0.8333, 0.1667, 0.2246], ["N", 0.1667, 0.6667, 0.2384], ["N", 0.3333, 1.0, 0.2384], ["N", 0.1667, 0.1667, 0.2384], ["N", 0.3333, 0.5, 0.2384], ["N", 0.5, 0.8333, 0.2384], ["N", 0.5, 0.3333, 0.2384], ["N", 0.6667, 0.6667, 0.2384], ["N", 0.8333, 1.0, 0.2384], ["N", 0.6667, 0.1667, 0.2384], ["N", 0.8333, 0.5, 0.2384], ["N", 0.0, 0.8333, 0.2384], ["N", 1.0, 0.3333, 0.2384], ["H", 0.3333, 1.0, 0.2605], ["H", 0.1667, 0.1667, 0.2605], ["H", 0.3333, 0.5, 0.2605], ["H", 0.5, 0.8333, 0.2605], ["H", 0.6667, 0.6667, 0.2605], ["H", 0.6667, 0.1667, 0.2605], ["H", 0.8333, 0.5, 0.2605], ["H", 0.0, 0.8333, 0.2605], ["H", 1.0, 0.3333, 0.2605], ["O", 0.924, 0.0332, 0.8493], ["O", 0.3408, 0.6571, 0.9601], ["O", 0.8836, 0.7559, 0.7049], ["O", 0.9944, 0.1457, 0.9098], ["O", 0.6844, 0.1356, 0.6886], ["O", 0.9728, 0.3593, 0.7003], ["O", 0.7392, 0.6379, 0.8148], ["Ga", 0.3306, 0.5173, 0.6624], ["Ga", 0.8556, 0.7474, 0.7859], ["O", 0.1902, 0.5717, 0.8569], ["Ga", 0.9867, 0.2855, 0.9329], ["O", 0.8023, 0.2653, 0.9142], ["Ga", 0.5, 0.3449, 0.9444], ["O", 0.1748, 0.6978, 0.806], ["O", 0.023, 0.6355, 0.6987], ["O", 0.4703, 0.9918, 0.6434], ["Ga", 0.6182, 0.8654, 0.7804], ["O", 0.6116, 0.3541, 0.8126], ["O", 0.9723, 0.3996, 0.8004], ["Ga", 0.9085, 0.7057, 0.8863], ["Ga", 0.8643, 0.5904, 0.7237], ["Ga", 0.0905, 0.3509, 0.7844], ["Ga", 0.8275, 0.4751, 0.6609], ["Ga", 0.4035, 0.2827, 0.7352], ["O", 0.6534, 0.8628, 0.6489], ["La", 0.4885, 0.1554, 0.6786], ["O", 0.1098, 0.2129, 0.8042], ["Ga", 0.1798, 0.9629, 0.7303], ["O", 0.212, 0.3159, 0.8634], ["O", 0.9857, 0.2328, 0.7536], ["O", 0.6603, 0.3358, 0.6452], ["O", 0.7689, 0.9953, 0.8032], ["O", 0.1649, 0.955, 0.6905], ["O", 0.7854, 0.4247, 0.7465], ["Ga", 0.2513, 0.4769, 0.8814], ["Ga", 0.7146, 0.4751, 0.8414], ["Ga", 0.7687, 0.7484, 0.9416], ["Ga", 0.3413, 0.6945, 0.8045], ["Ga", 0.7363, 0.9858, 0.8443], ["O", 0.7586, 0.9541, 0.7065], ["O", 0.8779, 0.8305, 0.9091], ["O", 0.8477, 0.6669, 0.9647], ["La", 0.7861, 0.2164, 0.7339], ["O", 0.1846, 0.0189, 0.9124], ["O", 0.4537, 0.8912, 0.7925], ["Ga", 0.1141, 0.5391, 0.7089], ["Ga", 0.117, 0.6638, 0.9373], ["O", 0.9515, 0.608, 0.9143], ["Ga", 0.1124, 0.6828, 0.7682], ["O", 0.6412, 0.7907, 0.9597], ["O", 0.2656, 0.7541, 0.9128], ["O", 0.1773, 0.3645, 0.6448], ["O", 0.5265, 0.8112, 0.7455], ["Ga", 0.5524, 0.5169, 0.8916], ["Ga", 0.0115, 0.3083, 0.6654], ["Ga", 0.3435, 0.8218, 0.6598], ["O", 0.732, 0.6082, 0.8705], ["O", 0.1437, 0.333, 0.9607], ["O", 0.2305, 0.8679, 0.7555], ["O", 0.6634, 0.5553, 0.9265], ["Ga", 0.5083, 0.9601, 0.8817], ["O", 0.1939, 0.8368, 0.9597], ["O", 0.946, 0.2955, 0.8615], ["O", 0.947, 0.6853, 0.7609], ["Ga", 0.2992, 0.4823, 0.9412], ["O", 0.1556, 0.568, 0.7477], ["Ga", 0.8512, 0.8746, 0.7261], ["O", 0.2723, 0.5313, 0.6984], ["O", 0.439, 0.3294, 0.907], ["O", 0.4457, 0.3418, 0.6975], ["Ga", 0.0864, 0.1914, 0.7283], ["O", 0.9484, 0.9542, 0.9603], ["Ga", 0.1483, 0.0915, 0.6676], ["O", 0.3773, 0.16, 0.9605], ["O", 0.6183, 0.8109, 0.8559], ["Ga", 0.2043, 0.7308, 0.8753], ["Ga", 0.7362, 0.0252, 0.6685], ["Ga", 0.6433, 0.3508, 0.7743], ["O", 0.3355, 0.666, 0.6431], ["O", 0.2724, 0.4993, 0.7928], ["O", 0.4592, 0.0708, 0.9074], ["O", 0.6657, 0.3523, 0.9595], ["O", 0.9695, 0.4491, 0.6462], ["O", 0.5956, 0.1651, 0.7643], ["Ga", 0.0145, 0.455, 0.8372], ["Ga", 0.0176, 0.7885, 0.6716], ["O", 0.3635, 0.8676, 0.8572], ["Ga", 0.3049, 0.9995, 0.9354], ["O", 0.7299, 0.4822, 0.6934], ["O", 0.2553, 0.3074, 0.744], ["O", 0.6273, 0.3191, 0.8716], ["O", 0.1394, 0.4494, 0.9154], ["Ga", 0.7776, 0.2855, 0.874], ["O", 0.0052, 0.9507, 0.6468], ["O", 0.4234, 0.8505, 0.6949], ["O", 0.9987, 0.9015, 0.8037], ["O", 0.5216, 0.9844, 0.9604], ["O", 0.9896, 0.5114, 0.9605], ["O", 0.6686, 0.0892, 0.862], ["O", 0.8744, 0.475, 0.8535], ["O", 0.0759, 0.1841, 0.6885], ["O", 0.4094, 0.561, 0.9063], ["Ga", 0.9604, 0.0419, 0.8085], ["O", 0.7619, 0.8076, 0.7614], ["O", 0.0687, 0.7731, 0.8651], ["O", 0.4865, 0.5004, 0.852], ["O", 0.5983, 0.9292, 0.9129], ["O", 0.369, 0.1045, 0.7305], ["O", 0.3273, 0.1381, 0.8518], ["O", 0.4317, 0.4477, 0.9631], ["Ga", 0.4419, 0.1991, 0.8823], ["La", 0.3984, 0.558, 0.7469], ["Ga", 0.8162, 0.5115, 0.9422], ["Ga", 0.5824, 0.5146, 0.6844], ["Ga", 0.493, 0.8107, 0.9425], ["Ga", 0.03, 0.1925, 0.8705], ["O", 0.8731, 0.653, 0.6467], ["O", 0.8765, 0.1565, 0.6449], ["Ga", 0.5613, 0.8153, 0.7063], ["Ga", 0.0226, 0.0028, 0.9238], ["O", 0.5174, 0.4093, 0.762], ["O", 0.337, 0.1042, 0.7924], ["La", 0.3587, 0.3075, 0.8171], ["O", 0.1715, 0.8014, 0.6471], ["O", 0.0382, 0.0065, 0.7379], ["O", 0.8349, 0.1667, 0.9597], ["O", 0.563, 0.6465, 0.705], ["Ga", 0.6087, 0.6698, 0.8343], ["Ga", 0.6765, 0.1054, 0.9349], ["O", 0.3124, 0.1637, 0.6471], ["Ga", 0.4144, 0.0196, 0.7703], ["O", 0.5163, 0.6956, 0.8013], ["O", 0.4898, 0.514, 0.6494], ["La", 0.2152, 0.931, 0.8257]]}, "structure_after_r2scan": {"lattice_angstrom": [[9.567, 5.524, 0.0], [-9.567, 5.524, 0.0], [0.0, 0.0, 46.253]], "sites_fractional": [["Ga", 0.0006, 0.4973, 0.6062], ["Ga", 0.1691, 0.8318, 0.6071], ["Ga", 0.0001, 0.9937, 0.6079], ["Ga", 0.1711, 0.3374, 0.6048], ["Ga", 0.336, 0.6677, 0.6032], ["Ga", 0.3305, 0.1664, 0.6072], ["Ga", 0.5053, 0.5024, 0.6083], ["Ga", 0.667, 0.8397, 0.61], ["Ga", 0.5, 0.0016, 0.6046], ["Ga", 0.6671, 0.3331, 0.6059], ["Ga", 0.8415, 0.6692, 0.6072], ["Ga", 0.8411, 0.1673, 0.6054], ["N", 0.166, 0.6643, 0.5922], ["N", 0.3313, 0.0012, 0.5922], ["N", 0.1637, 0.1657, 0.5934], ["N", 0.3406, 0.5016, 0.5922], ["N", 0.5032, 0.8358, 0.5918], ["N", 0.4992, 0.3339, 0.5934], ["N", 0.6719, 0.6716, 0.5955], ["N", 0.836, 0.9974, 0.5932], ["N", 0.672, 0.1676, 0.593], ["N", 0.8346, 0.5, 0.5924], ["N", 0.0046, 0.8325, 0.5924], ["N", 0.0037, 0.3344, 0.5916], ["Ga", 0.1658, 0.6666, 0.5503], ["Ga", 0.3323, 0.0, 0.5504], ["Ga", 0.1658, 0.1657, 0.5509], ["Ga", 0.3348, 0.5, 0.5501], ["Ga", 0.5016, 0.8342, 0.5502], ["Ga", 0.4995, 0.3336, 0.551], ["Ga", 0.6676, 0.668, 0.5519], ["Ga", 0.8336, 0.9987, 0.5511], ["Ga", 0.6677, 0.1671, 0.5505], ["Ga", 0.8337, 0.5004, 0.5506], ["Ga", 0.0008, 0.8333, 0.5506], ["Ga", 0.0004, 0.3337, 0.5499], ["N", 0.0, 0.5, 0.5366], ["N", 0.1667, 0.8333, 0.5366], ["N", 0.0, 0.0, 0.5366], ["N", 0.1667, 0.3333, 0.5366], ["N", 0.3333, 0.6667, 0.5366], ["N", 0.3333, 0.1667, 0.5366], ["N", 0.5, 0.5, 0.5366], ["N", 0.6667, 0.8333, 0.5366], ["N", 0.5, 0.0, 0.5366], ["N", 0.6667, 0.3333, 0.5366], ["N", 0.8333, 0.6667, 0.5366], ["N", 0.8333, 0.1667, 0.5366], ["Ga", 0.0, 0.5, 0.4943], ["Ga", 0.1667, 0.8333, 0.4943], ["Ga", 0.0, 0.0, 0.4943], ["Ga", 0.1667, 0.3333, 0.4943], ["Ga", 0.3333, 0.6667, 0.4943], ["Ga", 0.3333, 0.1667, 0.4943], ["Ga", 0.5, 0.5, 0.4943], ["Ga", 0.6667, 0.8333, 0.4943], ["Ga", 0.5, 0.0, 0.4943], ["Ga", 0.6667, 0.3333, 0.4943], ["Ga", 0.8333, 0.6667, 0.4943], ["Ga", 0.8333, 0.1667, 0.4943], ["N", 0.1667, 0.6667, 0.4805], ["N", 0.3333, 1.0, 0.4805], ["N", 0.1667, 0.1667, 0.4805], ["N", 0.3333, 0.5, 0.4805], ["N", 0.5, 0.8333, 0.4805], ["N", 0.5, 0.3333, 0.4805], ["N", 0.6667, 0.6667, 0.4805], ["N", 0.8333, 1.0, 0.4805], ["N", 0.6667, 0.1667, 0.4805], ["N", 0.8333, 0.5, 0.4805], ["N", 0.0, 0.8333, 0.4805], ["N", 1.0, 0.3333, 0.4805], ["Ga", 0.1667, 0.6667, 0.4382], ["Ga", 0.3333, 1.0, 0.4382], ["Ga", 0.1667, 0.1667, 0.4382], ["Ga", 0.3333, 0.5, 0.4382], ["Ga", 0.5, 0.8333, 0.4382], ["Ga", 0.5, 0.3333, 0.4382], ["Ga", 0.6667, 0.6667, 0.4382], ["Ga", 0.8333, 1.0, 0.4382], ["Ga", 0.6667, 0.1667, 0.4382], ["Ga", 0.8333, 0.5, 0.4382], ["Ga", 0.0, 0.8333, 0.4382], ["Ga", 1.0, 0.3333, 0.4382], ["N", 0.0, 0.5, 0.4243], ["N", 0.1667, 0.8333, 0.4243], ["N", 0.0, 0.0, 0.4243], ["N", 0.1667, 0.3333, 0.4243], ["N", 0.3333, 0.6667, 0.4243], ["N", 0.3333, 0.1667, 0.4243], ["N", 0.5, 0.5, 0.4243], ["N", 0.6667, 0.8333, 0.4243], ["N", 0.5, 0.0, 0.4243], ["N", 0.6667, 0.3333, 0.4243], ["N", 0.8333, 0.6667, 0.4243], ["N", 0.8333, 0.1667, 0.4243], ["Ga", 0.0, 0.5, 0.382], ["Ga", 0.1667, 0.8333, 0.382], ["Ga", 0.0, 0.0, 0.382], ["Ga", 0.1667, 0.3333, 0.382], ["Ga", 0.3333, 0.6667, 0.382], ["Ga", 0.3333, 0.1667, 0.382], ["Ga", 0.5, 0.5, 0.382], ["Ga", 0.6667, 0.8333, 0.382], ["Ga", 0.5, 0.0, 0.382], ["Ga", 0.6667, 0.3333, 0.382], ["Ga", 0.8333, 0.6667, 0.382], ["Ga", 0.8333, 0.1667, 0.382], ["N", 0.1667, 0.6667, 0.3682], ["N", 0.3333, 1.0, 0.3682], ["N", 0.1667, 0.1667, 0.3682], ["N", 0.3333, 0.5, 0.3682], ["N", 0.5, 0.8333, 0.3682], ["N", 0.5, 0.3333, 0.3682], ["N", 0.6667, 0.6667, 0.3682], ["N", 0.8333, 1.0, 0.3682], ["N", 0.6667, 0.1667, 0.3682], ["N", 0.8333, 0.5, 0.3682], ["N", 0.0, 0.8333, 0.3682], ["N", 1.0, 0.3333, 0.3682], ["H", 0.3333, 1.0, 0.3461], ["H", 0.1667, 0.1667, 0.3461], ["H", 0.3333, 0.5, 0.3461], ["H", 0.5, 0.8333, 0.3461], ["H", 0.6667, 0.6667, 0.3461], ["H", 0.6667, 0.1667, 0.3461], ["H", 0.8333, 0.5, 0.3461], ["H", 0.0, 0.8333, 0.3461], ["H", 1.0, 0.3333, 0.3461], ["Ga", 0.9987, 0.5006, 0.9999], ["Ga", 0.1665, 0.8349, 0.0001], ["Ga", 0.9959, 0.9971, 0.9983], ["Ga", 0.1601, 0.3303, 0.0001], ["Ga", 0.3319, 0.6661, 0.0014], ["Ga", 0.3351, 0.1658, 0.0009], ["Ga", 0.4912, 0.4974, 0.0009], ["Ga", 0.6646, 0.8312, 0.9996], ["Ga", 0.4986, 0.9992, 0.9997], ["Ga", 0.6666, 0.3376, 1.0], ["Ga", 0.8352, 0.6689, 0.0037], ["Ga", 0.8297, 0.1653, 0.9981], ["N", 0.1657, 0.667, 0.0138], ["N", 0.3339, 0.999, 0.0143], ["N", 0.165, 0.1644, 0.0125], ["N", 0.3263, 0.4978, 0.0147], ["N", 0.4997, 0.8331, 0.0138], ["N", 0.5, 0.3352, 0.0143], ["N", 0.6617, 0.6638, 0.0139], ["N", 0.83, 0.9993, 0.0131], ["N", 0.6644, 0.1682, 0.0126], ["N", 0.8328, 0.4992, 0.0147], ["N", 0.0032, 0.8377, 0.0149], ["N", 0.994, 0.3313, 0.0136], ["Ga", 0.1662, 0.6667, 0.056], ["Ga", 0.3335, 0.9996, 0.0562], ["Ga", 0.166, 0.166, 0.0554], ["Ga", 0.3321, 0.4995, 0.0565], ["Ga", 0.5004, 0.8336, 0.0561], ["Ga", 0.5004, 0.3337, 0.0563], ["Ga", 0.6654, 0.6664, 0.0562], ["Ga", 0.8332, 0.0002, 0.0554], ["Ga", 0.6667, 0.167, 0.0554], ["Ga", 0.8333, 0.4992, 0.0565], ["Ga", 0.0016, 0.8352, 0.0565], ["Ga", 0.9988, 0.3329, 0.0557], ["N", 0.0, 0.5, 0.07], ["N", 0.1667, 0.8333, 0.07], ["N", 0.0, 0.0, 0.07], ["N", 0.1667, 0.3333, 0.07], ["N", 0.3333, 0.6667, 0.07], ["N", 0.3333, 0.1667, 0.07], ["N", 0.5, 0.5, 0.07], ["N", 0.6667, 0.8333, 0.07], ["N", 0.5, 0.0, 0.07], ["N", 0.6667, 0.3333, 0.07], ["N", 0.8333, 0.6667, 0.07], ["N", 0.8333, 0.1667, 0.07], ["Ga", 0.0, 0.5, 0.1123], ["Ga", 0.1667, 0.8333, 0.1123], ["Ga", 0.0, 0.0, 0.1123], ["Ga", 0.1667, 0.3333, 0.1123], ["Ga", 0.3333, 0.6667, 0.1123], ["Ga", 0.3333, 0.1667, 0.1123], ["Ga", 0.5, 0.5, 0.1123], ["Ga", 0.6667, 0.8333, 0.1123], ["Ga", 0.5, 0.0, 0.1123], ["Ga", 0.6667, 0.3333, 0.1123], ["Ga", 0.8333, 0.6667, 0.1123], ["Ga", 0.8333, 0.1667, 0.1123], ["N", 0.1667, 0.6667, 0.1261], ["N", 0.3333, 1.0, 0.1261], ["N", 0.1667, 0.1667, 0.1261], ["N", 0.3333, 0.5, 0.1261], ["N", 0.5, 0.8333, 0.1261], ["N", 0.5, 0.3333, 0.1261], ["N", 0.6667, 0.6667, 0.1261], ["N", 0.8333, 1.0, 0.1261], ["N", 0.6667, 0.1667, 0.1261], ["N", 0.8333, 0.5, 0.1261], ["N", 0.0, 0.8333, 0.1261], ["N", 1.0, 0.3333, 0.1261], ["Ga", 0.1667, 0.6667, 0.1685], ["Ga", 0.3333, 1.0, 0.1685], ["Ga", 0.1667, 0.1667, 0.1685], ["Ga", 0.3333, 0.5, 0.1685], ["Ga", 0.5, 0.8333, 0.1685], ["Ga", 0.5, 0.3333, 0.1685], ["Ga", 0.6667, 0.6667, 0.1685], ["Ga", 0.8333, 1.0, 0.1685], ["Ga", 0.6667, 0.1667, 0.1685], ["Ga", 0.8333, 0.5, 0.1685], ["Ga", 0.0, 0.8333, 0.1685], ["Ga", 1.0, 0.3333, 0.1685], ["N", 0.0, 0.5, 0.1823], ["N", 0.1667, 0.8333, 0.1823], ["N", 0.0, 0.0, 0.1823], ["N", 0.1667, 0.3333, 0.1823], ["N", 0.3333, 0.6667, 0.1823], ["N", 0.3333, 0.1667, 0.1823], ["N", 0.5, 0.5, 0.1823], ["N", 0.6667, 0.8333, 0.1823], ["N", 0.5, 0.0, 0.1823], ["N", 0.6667, 0.3333, 0.1823], ["N", 0.8333, 0.6667, 0.1823], ["N", 0.8333, 0.1667, 0.1823], ["Ga", 0.0, 0.5, 0.2246], ["Ga", 0.1667, 0.8333, 0.2246], ["Ga", 0.0, 0.0, 0.2246], ["Ga", 0.1667, 0.3333, 0.2246], ["Ga", 0.3333, 0.6667, 0.2246], ["Ga", 0.3333, 0.1667, 0.2246], ["Ga", 0.5, 0.5, 0.2246], ["Ga", 0.6667, 0.8333, 0.2246], ["Ga", 0.5, 0.0, 0.2246], ["Ga", 0.6667, 0.3333, 0.2246], ["Ga", 0.8333, 0.6667, 0.2246], ["Ga", 0.8333, 0.1667, 0.2246], ["N", 0.1667, 0.6667, 0.2384], ["N", 0.3333, 1.0, 0.2384], ["N", 0.1667, 0.1667, 0.2384], ["N", 0.3333, 0.5, 0.2384], ["N", 0.5, 0.8333, 0.2384], ["N", 0.5, 0.3333, 0.2384], ["N", 0.6667, 0.6667, 0.2384], ["N", 0.8333, 1.0, 0.2384], ["N", 0.6667, 0.1667, 0.2384], ["N", 0.8333, 0.5, 0.2384], ["N", 0.0, 0.8333, 0.2384], ["N", 1.0, 0.3333, 0.2384], ["H", 0.3333, 1.0, 0.2605], ["H", 0.1667, 0.1667, 0.2605], ["H", 0.3333, 0.5, 0.2605], ["H", 0.5, 0.8333, 0.2605], ["H", 0.6667, 0.6667, 0.2605], ["H", 0.6667, 0.1667, 0.2605], ["H", 0.8333, 0.5, 0.2605], ["H", 0.0, 0.8333, 0.2605], ["H", 1.0, 0.3333, 0.2605], ["O", 0.9577, 0.0591, 0.8466], ["O", 0.344, 0.6618, 0.9605], ["O", 0.8969, 0.7724, 0.7046], ["O", 0.0159, 0.1623, 0.9092], ["O", 0.6907, 0.1464, 0.6887], ["O", 0.9812, 0.3741, 0.6998], ["O", 0.7673, 0.672, 0.8155], ["Ga", 0.3378, 0.5255, 0.6625], ["Ga", 0.8795, 0.7729, 0.7855], ["O", 0.2062, 0.59, 0.8581], ["Ga", 0.9852, 0.2902, 0.9322], ["O", 0.8169, 0.2737, 0.9118], ["Ga", 0.4929, 0.3395, 0.9448], ["O", 0.1971, 0.7219, 0.8063], ["O", 0.0361, 0.6505, 0.6986], ["O", 0.476, 0.0004, 0.6435], ["Ga", 0.6409, 0.8838, 0.7797], ["O", 0.6337, 0.3879, 0.8125], ["O", 0.9972, 0.4299, 0.7998], ["Ga", 0.9286, 0.7292, 0.8865], ["Ga", 0.8791, 0.6079, 0.7234], ["Ga", 0.1132, 0.3809, 0.7828], ["Ga", 0.8343, 0.4853, 0.6609], ["Ga", 0.4167, 0.298, 0.7354], ["O", 0.6599, 0.8744, 0.6487], ["La", 0.4932, 0.1646, 0.6786], ["O", 0.139, 0.245, 0.8023], ["Ga", 0.1927, 0.9774, 0.7307], ["O", 0.234, 0.3377, 0.8632], ["O", 0.0008, 0.2542, 0.7533], ["O", 0.6656, 0.3462, 0.6454], ["O", 0.8, 0.0245, 0.8002], ["O", 0.1782, 0.9704, 0.6908], ["O", 0.8009, 0.4428, 0.746], ["Ga", 0.2671, 0.4948, 0.8822], ["Ga", 0.74, 0.5009, 0.8419], ["Ga", 0.7909, 0.782, 0.9417], ["Ga", 0.3656, 0.7223, 0.8042], ["Ga", 0.7806, 0.0332, 0.8403], ["O", 0.7696, 0.9682, 0.7061], ["O", 0.9026, 0.8572, 0.9085], ["O", 0.8589, 0.6878, 0.9649], ["La", 0.7974, 0.2322, 0.7335], ["O", 0.2124, 0.0341, 0.9141], ["O", 0.4765, 0.9155, 0.7917], ["Ga", 0.1249, 0.5522, 0.7091], ["Ga", 0.121, 0.675, 0.9379], ["O", 0.9603, 0.6242, 0.9143], ["Ga", 0.1292, 0.7, 0.7688], ["O", 0.6482, 0.8069, 0.9591], ["O", 0.278, 0.7707, 0.9147], ["O", 0.1833, 0.375, 0.6445], ["O", 0.5426, 0.8243, 0.7456], ["Ga", 0.5681, 0.5401, 0.8929], ["Ga", 0.0182, 0.3201, 0.6652], ["Ga", 0.3508, 0.8297, 0.66], ["O", 0.752, 0.6337, 0.8699], ["O", 0.1414, 0.338, 0.9606], ["O", 0.2467, 0.8847, 0.7557], ["O", 0.6849, 0.5923, 0.9256], ["Ga", 0.5548, 0.9333, 0.874], ["O", 0.1941, 0.8435, 0.9604], ["O", 0.9623, 0.3074, 0.8585], ["O", 0.964, 0.7032, 0.7608], ["Ga", 0.3, 0.4892, 0.9418], ["O", 0.1657, 0.5804, 0.7478], ["Ga", 0.8658, 0.8926, 0.7255], ["O", 0.281, 0.5412, 0.6984], ["O", 0.4607, 0.3508, 0.9066], ["O", 0.4576, 0.3545, 0.6976], ["Ga", 0.0991, 0.2087, 0.7281], ["O", 0.9598, 0.9713, 0.9594], ["Ga", 0.1562, 0.1034, 0.6678], ["O", 0.3801, 0.1651, 0.9623], ["O", 0.656, 0.8559, 0.8554], ["Ga", 0.2259, 0.7514, 0.8766], ["Ga", 0.7434, 0.0368, 0.6685], ["Ga", 0.6607, 0.3741, 0.7742], ["O", 0.3415, 0.6739, 0.6431], ["O", 0.2969, 0.5296, 0.7919], ["O", 0.4972, 0.1129, 0.9135], ["O", 0.669, 0.3716, 0.959], ["O", 0.9732, 0.4563, 0.6457], ["O", 0.6114, 0.1884, 0.7644], ["Ga", 0.0379, 0.4779, 0.8369], ["Ga", 0.0283, 0.8013, 0.6715], ["O", 0.3874, 0.8768, 0.8574], ["Ga", 0.3293, 0.0057, 0.9374], ["O", 0.7419, 0.4987, 0.6934], ["O", 0.2691, 0.3249, 0.743], ["O", 0.6509, 0.3412, 0.8709], ["O", 0.1468, 0.4576, 0.9151], ["Ga", 0.7984, 0.3048, 0.8726], ["O", 0.0154, 0.9605, 0.647], ["O", 0.4314, 0.8589, 0.6951], ["O", 0.0291, 0.9281, 0.8016], ["O", 0.5038, 0.9807, 0.9592], ["O", 0.9916, 0.5208, 0.9602], ["O", 0.689, 0.1087, 0.8592], ["O", 0.8978, 0.4969, 0.8533], ["O", 0.0838, 0.1965, 0.6884], ["O", 0.4213, 0.5812, 0.9077], ["Ga", 0.9944, 0.0708, 0.8053], ["O", 0.7803, 0.8276, 0.7612], ["O", 0.0924, 0.7961, 0.866], ["O", 0.5039, 0.5348, 0.8537], ["O", 0.6025, 0.9357, 0.9121], ["O", 0.3823, 0.12, 0.7313], ["O", 0.3552, 0.1582, 0.8533], ["O", 0.4337, 0.4523, 0.9623], ["Ga", 0.4715, 0.2159, 0.8838], ["La", 0.4131, 0.5731, 0.7461], ["Ga", 0.8177, 0.5339, 0.9416], ["Ga", 0.5926, 0.5269, 0.6842], ["Ga", 0.4923, 0.8149, 0.9414], ["Ga", 0.0529, 0.213, 0.8704], ["O", 0.8822, 0.663, 0.6463], ["O", 0.8835, 0.1665, 0.6449], ["Ga", 0.5728, 0.8291, 0.7062], ["Ga", 0.0508, 0.0236, 0.9238], ["O", 0.5317, 0.4276, 0.7617], ["O", 0.3559, 0.125, 0.7934], ["La", 0.3814, 0.33, 0.8191], ["O", 0.1795, 0.8114, 0.6472], ["O", 0.0519, 0.024, 0.7377], ["O", 0.8221, 0.1716, 0.9581], ["O", 0.5751, 0.6609, 0.7042], ["Ga", 0.6366, 0.6985, 0.836], ["Ga", 0.6641, 0.1185, 0.9309], ["O", 0.3193, 0.1749, 0.6468], ["Ga", 0.4306, 0.0403, 0.7704], ["O", 0.5426, 0.727, 0.804], ["O", 0.4965, 0.5224, 0.6492], ["La", 0.2395, 0.9525, 0.8269]]}, "definitions": "The barrier for holes is the channel's valence edge less the insulator's, and that for electrons is the insulator's conduction edge less the channel's. By our own rule, the glass's valence edge passes over one filled level for every 20 anions, which in oxides usually puts it 0.2 to 0.7 eV under the highest, and with nitrogen can put it further. Its conduction edge passes over up to as many empty levels that are spread over fewer than ten atoms.", "run_times": ["r²SCAN and HSE06 on the channel's crystal (4 atoms): 11 s on 16 vCPUs (Intel Xeon).", "melt, quench and vibrations of the glass with PET-MAD, 6 runs (120 atoms): 1,755 to 3,401 s each on 4 vCPUs (AMD EPYC, Intel Xeon).", "r²SCAN relaxation of the glass in the DFT code, 6 runs (120 atoms): 153 to 1,069 s each on 16 vCPUs (AMD EPYC, Intel Xeon).", "levels of the glass in the DFT code, once with HSE06 and twice with dielectric-dependent PBE0, 6 runs (120 atoms): 466 to 1,657 s each on 16 vCPUs (AMD EPYC, Intel Xeon).", "melt and quench of the insulator on the channel with PET-MAD, 10 runs (302 atoms): 784 to 2,167 s each on 16 vCPUs (AMD EPYC, Intel Xeon).", "r²SCAN relaxation of the stack in the DFT code, 10 runs (392 atoms): 313 to 996 s each on 16 vCPUs (AMD EPYC, Intel Xeon)."]}